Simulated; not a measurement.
{"formula": "Ca2AgTaO6", "space_group": "P2_1/m", "property": "relaxed structure and formation energy", "method": {"name": "r²SCAN", "program": "dft", "known_error": "On oxides and halides in our tests, it missed measured formation enthalpies by 0.07 eV per atom and volumes by 1% on average. Its competing phases and elements may have used any of our builds. Put on one zero, their energies agreed within 0.13 meV per atom in nine of ten, but about one magnetic run in fifty ended in another state."}, "notes": ["A learned potential took the relaxation's first steps, and DFT finished it. No distortion of lower symmetry was looked for, except any that an order of spins or orbitals brings, so the crystal may be unstable against one.", "The values with spin–orbit coupling rest on a further run, with no atom moved. All the others leave it out.", "The hull is built from a list of measured and predicted phases of these elements, in the same method. Most of those were relaxed by a learned potential and then loosely by DFT, which in a few left the potential's cell as it was.", "In our tests the cohesive energies of 22 transition metals missed by 0.4 eV per atom on average, and a compound carries its elements' errors in proportion.", "A label such as Ca1 counts that element's sites, in the structure's order.", "The formation energy is relative to fcc Ag, fcc Ca, bcc Ta and O₂ molecules.", "Our list of phases has no other structure of this formula, so none was compared.", "The relaxed crystal is itself among the listed phases, one from the Materials Project.", "In our tests on oxides and fluorides of Cu or Ag that is beyond divalent, the gap in r²SCAN was typically 45 to 65% narrower than HSE06's, which may itself be too wide."], "structure": {"cell": {"a": 5.888, "b": 7.519, "c": 5.969, "beta": 102.72}, "sites": [["Ag", "2a", 0, 0, 0], ["Ca", "2e", 0.035, 0.25, 0.5519], ["Ca", "2e", 0.5262, 0.25, 0.0693], ["Ta", "2d", 0.5, 0, 0.5], ["O", "2e", 0.1097, 0.25, 0.9444], ["O", "2e", 0.3954, 0.25, 0.4539], ["O", "4f", 0.2343, 0.5498, 0.6338], ["O", "4f", 0.3291, 0.5455, 0.1725]], "relaxed_in": "r²SCAN", "before_relaxation": {"source": "a calculated one from the Materials Project", "space_group": "P2_1/m", "cell": {"a": 5.856, "b": 7.626, "c": 6.074, "beta": 100.87}, "sites": [["Ag", "2a", 0, 0, 0], ["Ca", "2e", 0.0244, 0.25, 0.5605], ["Ca", "2e", 0.5335, 0.25, 0.0698], ["Ta", "2d", 0.5, 0, 0.5], ["O", "2e", 0.1206, 0.25, 0.9477], ["O", "2e", 0.3944, 0.25, 0.4591], ["O", "4f", 0.2323, 0.5518, 0.6421], ["O", "4f", 0.3264, 0.5496, 0.1837]]}}, "values": {"formation_energy_eV_per_atom": -2.495, "energy_above_hull_meV_per_atom": 63, "cohesive_energy_eV_per_atom": 5.7, "band_gap_eV": 0.83, "gap_is_direct": false, "least_direct_gap_eV": 1.03, "density_g_per_cm3": 5.99, "volume_Å3_per_atom": 12.89, "magnetic_order": "none", "formation_energy_with_spin_orbit_eV_per_atom": -2.496, "band_gap_with_spin_orbit_eV": 0.82, "least_direct_gap_with_spin_orbit_eV": 1.03, "dimensions_of_bonding": 3, "is_polar": false, "nearest_neighbours_Å": {"Ta–O": 1.94, "Ag–O": 2.01, "Ca–O": 2.29}, "neighbours": {"Ag": "6 O (2 at 2.01, 2 at 2.04 and 2 at 2.85 Å) [AgO₄ square, angles 86 to 94°]", "Ca1": "6 O (3 at 2.29, 1 at 2.32 and 2 at 2.54 Å)", "Ca2": "8 O at 2.39 to 2.64 Å", "Ta": "6 O (2 at 1.94, 2 at 1.98 and 2 at 2.02 Å) [TaO₆ octahedron, angles 85 to 95°]", "O1": "2 Ag at 2.04 Å (134° apart) and 2 Ca at 2.29 and 2.40 Å", "O2": "2 Ta at 1.98 Å (144° apart) and 2 Ca at 2.32 and 2.58 Å", "O3": "1 Ta at 1.94 Å, 3 Ca (1 at 2.29, 1 at 2.51 and 1 at 2.54 Å) and 1 Ag at 2.85 Å", "O4": "1 Ag at 2.01 Å, 1 Ta at 2.02 Å (Ag–O–Ta 133°) and 2 Ca at 2.39 and 2.64 Å"}, "shortest_distances_of_other_pairs_Å": {"Ca–Ta": 3.22, "Ag–Ca": 3.31, "Ca–Ca": 3.67, "Ag–Ta": 3.7, "Ag–Ag": 3.76, "Ta–Ta": 3.76}, "lowest_mixture_of_other_formulas": [{"formula": "Ca4Ta2O9", "space_group": "P2_1/c", "share_of_atoms": 0.375, "formation_energy_eV_per_atom": -3.342, "structure_is_from": "the Materials Project"}, {"formula": "CaAg2O4", "space_group": "I4_1/a", "share_of_atoms": 0.35, "formation_energy_eV_per_atom": -1.112, "structure_is_from": "the Materials Project"}, {"formula": "Ca2Ta2O7", "space_group": "P2_1", "share_of_atoms": 0.275, "formation_energy_eV_per_atom": -3.328, "structure_is_by_analogy": true}], "energy_above_that_mixture_meV_per_atom": 63}, "notes_on_the_results": {"notes": ["Through its 6 O, Ag shares edges with 6 Ca, and corners with 2 Ag (Ag–O–Ag 134°), 2 Ca and 4 Ta. Through its 6 O, Ca1 shares edges with 2 Ag, 3 Ca and 2 Ta, and corners with 2 Ag, 4 Ca (Ca–O–Ca 106 to 146°) and 2 Ta. Through its 8 O, Ca2 shares faces with 2 Ta, edges with 4 Ag and 3 Ca, and corners with 4 Ca and 2 Ta. Through its 6 O, Ta shares faces with 2 Ca, edges with 2 Ca, and corners with 4 Ag, 4 Ca and 2 Ta (Ta–O–Ta 144°).", "No lower state came from starting with parallel or opposed spins.", "The band gap is indirect, from the zone-boundary point k = (0.5, 0, 0) to Γ. The least direct gap lies at a point near k = (0.25, 0, −0.28). Here k is in the reciprocal axes of the conventional cell."]}, "run_times": {"relaxation_and_ground_state": ["The learned potential PET-MAD, first guess at the structure, which DFT may not use (20 atoms): 19 s on 4 vCPUs (AMD EPYC).", "r²SCAN single point, 3 runs (20 atoms): from 13 s (60 k-points) to 21 s (36 k-points, spin-polarised) on 4 vCPUs, summing to 53 s.", "r²SCAN single point, 3 runs (20 atoms): from 9 s (60 k-points, spin-polarised, light settings) to 13 s (192 k-points) on 16 vCPUs (AMD EPYC), summing to 32 s.", "r²SCAN relaxation (20 atoms, 72 k-points, 7 steps): 17 s on 16 vCPUs (AMD EPYC).", "r²SCAN single point with band energies, 3 runs (20 atoms, 84 k-points): from 11 s (bands at 17 k-points) to 20 s (bands at 155 k-points) on 16 vCPUs (AMD EPYC), summing to 43 s.", "r²SCAN+SOC single point with band energies (20 atoms, 60 k-points, bands at 14 k-points): 23 s on 16 vCPUs (AMD EPYC).", "Together these used 35 vCPU-minutes."]}}